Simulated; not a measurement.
{"formula": "AgMoO3F", "space_group": "P2_1/m", "property": "relaxed structure and formation energy", "method": {"name": "r²SCAN", "program": "dft", "known_error": "On oxides and halides in our tests, it missed measured formation enthalpies by 0.07 eV per atom and volumes by 1% on average. Its competing phases and elements may have used one too. Put on one zero, their energies agreed within 0.13 meV per atom in nine of ten, but about one magnetic run in fifty ended in another state."}, "notes": ["The hull is built from a list of measured and predicted phases of these elements, in the same method. Most of those were relaxed by a learned potential and then loosely by DFT, which in a few left the potential's cell as it was.", "In our tests the cohesive energies of 22 transition metals missed by 0.4 eV per atom on average, and a compound carries its elements' errors in proportion.", "A label such as O1 counts that element's sites, in the structure's order.", "The formation energy is relative to fcc Ag, bcc Mo, O₂ molecules and F₂ molecules.", "Our list of phases has no other structure of this formula, so none was compared.", "r²SCAN puts Cu's and Ag's filled d levels too high, so such a compound's gap is typically 0.8 to 1.5 eV too narrow, and can close."], "caution": "Some of these results are doubtful; see the notes after them.", "values": {"formation_energy_eV_per_atom": -1.814, "energy_above_hull_meV_per_atom": 0, "cohesive_energy_eV_per_atom": 4.8, "band_gap_eV": 2.12, "gap_is_direct": true, "least_direct_gap_eV": 2.12, "density_g_per_cm3": 5.32, "volume_Å3_per_atom": 14.1, "magnetic_order": "none", "dimensions_of_bonding": 3, "is_polar": false, "nearest_neighbours_Å": {"Mo–O": 1.69, "Mo–F": 2.05, "Ag–O": 2.34}, "neighbours": {"Ag": "4 O (2 at 2.34, 1 at 2.41 and 1 at 2.68 Å), 2 F at 2.40 Å and 2 Ag at 3.07 Å [AgO₄F₂ octahedron, uneven bonds, angles 73 to 105°]", "Mo": "5 O (4 at 1.69 to 1.93 and 1 at 2.43 Å) and 1 F at 2.05 Å [MoO₅F octahedron, uneven bonds, angles 74 to 105°]", "O1": "1 Mo at 1.69 Å and 1 Ag at 2.41 Å (Mo–O–Ag 179°)", "O2": "3 Mo (2 at 1.93 and 1 at 2.43 Å, the nearest two 145° apart)", "O3": "1 Mo at 1.76 Å and 3 Ag (2 at 2.34 and 1 at 2.68 Å)", "F": "1 Mo at 2.05 Å and 2 Ag at 2.40 Å"}, "shortest_distances_of_other_pairs_Å": {"Mo–Mo": 3.51, "Ag–Mo": 3.68}, "lowest_mixture_of_other_formulas": [{"formula": "Ag3MoO3F3", "space_group": "R3", "share_of_atoms": 0.556, "formation_energy_eV_per_atom": -1.575, "structure_is_from": "OQMD"}, {"formula": "MoO3", "space_group": "P2_1/c", "share_of_atoms": 0.444, "formation_energy_eV_per_atom": -2.069, "structure_is_from": "the Materials Project"}], "energy_above_that_mixture_meV_per_atom": -19}, "structure": {"cell": {"a": 6.751, "b": 3.692, "c": 7.683, "beta": 117.95}, "sites": [["Ag", "2e", 0.0843, 0.25, 0.1806], ["Mo", "2e", 0.4271, 0.25, 0.7841], ["O", "2e", 0.2874, 0.25, 0.5348], ["O", "2e", 0.5695, 0.25, 0.1394], ["O", "2e", 0.7096, 0.25, 0.8331], ["F", "2e", 0.1407, 0.25, 0.8147]], "relaxed_in": "r²SCAN", "before_relaxation": {"source": "a guess, made by putting other elements into another crystal's structure, and relaxing or resizing it with learned potentials", "space_group": "P2_1/m", "cell": {"a": 6.653, "b": 3.694, "c": 7.525, "beta": 112.67}, "sites": [["Ag", "2e", 0.1208, 0.25, 0.219], ["Mo", "2e", 0.3964, 0.25, 0.7867], ["O", "2e", 0.2212, 0.25, 0.5517], ["O", "2e", 0.5876, 0.25, 0.1311], ["O", "2e", 0.6512, 0.25, 0.7719], ["F", "2e", 0.1407, 0.25, 0.8823]]}}, "notes_on_the_results": {"notes": ["DFT reaches this structure both by itself and after a learned potential has taken the relaxation's first steps. No distortion of lower symmetry was looked for, except any that an order of spins or orbitals brings, so the crystal may be unstable against one.", "The crystal's relaxation moved far from the starting structure.", "Through its 4 O and 2 F, Ag shares edges with 4 Ag, and corners with 6 Mo. Through its 5 O and 1 F, Mo shares edges with 2 Mo, and corners with 6 Ag and 2 Mo (Mo–O–Mo 145°).", "The MoO₃ in the mixture lies 28 meV per atom below a measured form, which is in space group Pnma (COD 9014987).", "No moments survive from a start with parallel spins.", "The band gap is direct, at the zone-boundary point k = (0.5, 0, 0). The valence bands are as high at a point near k = (0.5, 0.05, −0.5), to within 0.01 eV. Here k is in the reciprocal axes of the conventional cell."]}, "run_times": {"relaxation_and_ground_state": ["The learned potential PET-MAD, first guess at the structure, which DFT may not use (12 atoms): 23 s on 4 vCPUs (AMD EPYC).", "r²SCAN single point, 3 runs (12 atoms): from 13 s (240 k-points) to 17 s (54 k-points, spin-polarised) on 4 vCPUs (AMD EPYC), summing to 46 s.", "r²SCAN relaxation, 2 runs (12 atoms): 21 s (36 k-points, 12 steps) and 27 s (54 k-points, 11 steps) on 4 vCPUs (AMD EPYC).", "r²SCAN single point with band energies (12 atoms, 54 k-points, bands at 115 k-points): 8 s on 16 vCPUs (AMD EPYC).", "r²SCAN single point with band energies, 2 runs (12 atoms, 54 k-points): 8 s (bands at 23 k-points) and 10 s (bands at 46 k-points) on 4 vCPUs (AMD EPYC).", "Together these used 11 vCPU-minutes."]}}